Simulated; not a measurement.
{"formula": "Ca4RuO6", "space_group": "R-3c", "property": "dielectric response", "method": {"name": "PBEsol+U (U = 3.5 eV on Ru) perturbation theory, at 0 K, in its magnetic order", "program": "dft", "known_error": "In our tests of PBEsol on magnetic insulators, nearly all with a U, the electronic permittivity was typically 17% above the measured one (17 crystals, whose mean errors ran from 5 to 40%), and the static one typically 15% off, mostly too high, and at worst by about 43% (19, many measured at room temperature), but no tested crystal had a moment on a 4d or 5d metal."}, "notes": ["The indices and the reflectance, at normal incidence, hold well below the gap and above the vibrations, and the polarisability is by Clausius and Mossotti's relation. A single permittivity is a mean over directions, and the single index and the reflectance follow from the mean electronic permittivity. The principal indices are listed lowest first, and the birefringence is their spread.", "Tensors have x along a and y in the plane of a and b, and a Born tensor is that of the atom at its site's listed position, with a row for each direction of the field. An element's sites are numbered in the structure's order.", "The listed frequencies are harmonic, at Γ and transverse, with each degenerate set given once. Stability away from Γ wasn't calculated.", "The remaining notes are on the crystal's structure and ground state.", "r²SCAN can choose the wrong magnetic order, or give one to a crystal that really has none."], "caution": "Some of these results are doubtful; see the notes after them.", "structure": {"cell": {"a": 9.36, "c": 11.048}, "sites": [["Ca", "6a", 0, 0, 0.25], ["Ca", "18e", 0.3591, 0, 0.25], ["Ru", "6b", 0, 0, 0], ["O", "36f", 0.0331, 0.1915, 0.397]], "relaxed_in": "r²SCAN", "starting_structure": "a calculated one from the Alexandria database"}, "values": {"static_permittivity": 17.3, "electronic_permittivity": 5.07, "ionic_permittivity": 12.2, "refractive_index": 2.25, "principal_refractive_indices": [2.241, 2.241, 2.27], "birefringence": 0.029, "reflectance_below_the_gap": 0.148, "electronic_polarisability_Å3_per_formula_unit": 18.9, "static_permittivity_tensor": [[18.2, 0, 0], [0, 18.2, 0], [0, 0, 15.4]], "electronic_permittivity_tensor": [[5.02, 0, 0], [0, 5.02, 0], [0, 0, 5.15]], "born_charges_e": [{"site": "Ca1", "mean": 2.34, "tensor": [[1.58, 0, 0], [0, 1.58, 0], [0, 0, 3.88]]}, {"site": "Ca2", "mean": 2.58, "tensor": [[2.52, 0, 0], [0, 2.84, 0.46], [0, 0.35, 2.38]]}, {"site": "Ru", "mean": 3.68, "tensor": [[3.84, 0.06, 0], [-0.06, 3.84, 0], [0, 0, 3.36]]}, {"site": "O", "mean": -2.29, "tensor": [[-1.87, 0.45, -0.34], [0.3, -2.61, 0.8], [-0.34, 0.75, -2.4]]}], "infrared_active_frequencies_cm-1": [144, 151, 163, 185, 193, 228, 237, 262, 313, 328, 335, 379, 395, 425, 485, 489, 556], "permittivity_that_each_adds": [1.81, 0.25, 0.18, 0.75, 1.05, 3.99, 0.02, 0.04, 0.07, 0.11, 0.93, 0.01, 1.08, 0.22, 0.39, 0.93, 0.38], "other_optical_frequencies_cm-1": [119, 161, 162, 175, 182, 187, 206, 224, 230, 238, 246, 263, 304, 312, 313, 348, 387, 415, 446, 469, 488, 534, 561, 626, 639], "highest_polar_longitudinal_frequency_cm-1": 646}, "ground_state": {"method": "r²SCAN", "program": "dft", "energy_above_hull_meV_per_atom": 15, "magnetic_order": "antiferromagnetic"}, "notes_on_the_results": {"notes": ["Perturbation theory here doesn't take r²SCAN with spin, so the crystal was relaxed again in PBEsol+U, with a U of 3.5 eV on Ru. These results are for that crystal, and the structure that is given is the one from which it began. The new cell is 1.6% smaller, and its gap on the k-mesh is 1.09 eV.", "Of the 12.2 that the ions add to the mean permittivity, 3.99 comes from the vibration at 228 cm⁻¹ (kinetic energy 71% Ca and 25% O), 1.81 from that at 144 cm⁻¹ (48% Ca, 35% Ru and 18% O) and 1.08 from that at 395 cm⁻¹ (75% O and 18% Ru). The polar vibrations' mean frequency, weighted by what each adds and taken over inverse squares, is 218 cm⁻¹.", "The lowest optical vibration's kinetic energy is 70% Ca and 30% O, and the highest one's 100% O.", "With so narrow a gap the electronic permittivity can be far off.", "Whether it has a gap depends on its magnetic state, since it is a metal in at least one other that was tried.", "The structure's symmetry forbids piezoelectricity.", "The remaining notes are on the crystal's structure and ground state.", "Without a U, the gap in r²SCAN of a compound with moments on an open d shell can be several times too narrow.", "The ground state leaves out spin–orbit coupling, which is strong on Ru, and can change or remove the moments, and with them the order and any gap."]}, "run_times": {"this_property": ["PBEsol+U single point, 4 runs (22 atoms, spin-polarised): from 5 s (3×3×3 k-mesh, light settings) to 20 s (32 k-points) on 4 vCPUs, summing to 58 s.", "PBEsol+U single point (22 atoms, 128 k-points, spin-polarised): 9 s on 16 vCPUs (AMD EPYC).", "PBEsol+U search for the lowest filling of the orbitals, 2 runs (22 atoms, 3×3×3 k-mesh, spin-polarised, light settings): 4 to 55 s each on 4 vCPUs (AMD EPYC).", "PBEsol+U relaxation (22 atoms, 32 k-points, spin-polarised, 6 steps): 18 s on 16 vCPUs (AMD EPYC).", "PBEsol+U single point with band energies, 2 runs (22 atoms, 128 k-points, spin-polarised): 16 s (bands at 55 k-points) and 30 s (bands at 31 k-points) on 16 vCPUs.", "PBEsol+U DFPT Γ-point phonons, permittivity and Born charges with their ground state (22 atoms, 108 k-points, 144-point k-mesh for the field's response in a reduced basis, spin-polarised): 17 min on 16 vCPUs (AMD EPYC).", "Together these used 5.1 vCPU-hours."]}}